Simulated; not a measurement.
{"step": "SiOC(CH3)(CHC(CH3)(O))* → acac* + Si*", "abbreviations": {"acac": "acetylacetonate, C5H7O2"}, "face": "Ru(0001)", "about": "Part of a network of reactions for the thermal atomic layer deposition of Ru on itself. The slab was cut from the crystal at rev-vdW-DF2's lattice (a = 2.711, c = 4.276 Å), and is 6.4 Å thick, with its lowest 50% of atoms held. In rev-vdW-DF2's tests of this slab with Cl, CO and an adatom, a finer k-mesh than the energies' moved an energy of adsorption by up to 0.01 eV (0.5%), a wider cell (where the site was the same) by 0.01 eV (0.6%), and more held layers by 0.07 eV (3.3%), where the percentages are of those energies' mean size.", "method": "Plane-wave PAW DFT in our DFT code. rev-vdW-DF2 made the structures and vibrations, from starts that learned potentials proposed, and r²SCAN+rVV10, optB88-vdW and RPBE are single points on those structures. optB88-vdW is close kin to rev-vdW-DF2, so their agreement shows little, and RPBE has no dispersion, so it binds large fragments too weakly. A star marks what is adsorbed. Each fragment is alone in its cell on a clean face, where a film that grows is crowded and rough. Energies are electronic, with no zero-point energy unless they say so. The slab is Ru64, with its lowest 32 atoms held, in a cell of 1.02 nm² by 25 Å, with a dipole correction. Its k-mesh is 2×2 shifted for structures and 3×3 shifted for energies, which are extrapolated from a Gaussian smearing of 0.2 eV. Each energy had a search for lower electronic states. rev-vdW-DF2's also tested for a magnet, and the other methods have spin only where it found one. Wavenumbers are with the slab held still, so by the reduced mass the stretch of a bond to one of its atoms is too low, by up to about half where that atom is much the lighter. Reactants and products are each at their lowest found, and apart, from runs that aren't among those timed here. Atoms count as bonded within 1.22 times the sum of their covalent radii plus 0.1 Å, and hollows of different stacking aren't told apart.", "search": "The learned potential PET-MAD began 18 scans and 40 guesses with the bonds half made, and refined the lowest, which it also tried at 24 other places. Another learned potential climbed from 32 copies of the lowest tops. DFT tried 4 of the lowest paths, and a lower one may exist. Moves between sites and conformers are taken to be faster than the step. One calculator jumped between all these structures, which is the likely cause of any warning on its trajectory's energy.", "known_errors": ["Against 15 barriers of small molecules on Ru, Rh, Ir and NiAl, derived from measurements (three are those of functionals that match molecular beams, one of them RPBE), the mean absolute error was 0.41 eV (46% of the mean size) in rev-vdW-DF2, 0.50 (55%) in r²SCAN+rVV10, 0.35 (39%) in optB88-vdW and 0.16 (18%) in RPBE. On average rev-vdW-DF2 put the 7 from the gas 0.56 eV (77%) too low, the 5 splittings on the surface 0.29 eV (31%) too low and the 3 recombinations 0.28 eV (22%) too high. In rev-vdW-DF2, 29 differences between them of over 0.2 eV (0.87 on average) were 58% off, and 86% had the right sign. So rev-vdW-DF2 missed our pass mark (0.2 eV and 25%, with differences under 50% off and 85% right in sign). RPBE met it. Trends between faces are barely tested. No measured case had a halogen, a precursor or a large ligand, or was on Mo or a silicide.", "A random 162 steps were searched again on PET-MAD alone, about three times as hard and from another seed. In rev-vdW-DF2 its top was over 0.1 eV lower (about 14% of a typical barrier) in 24, and that much higher in 11. Only 10 of the lower ones were converged saddles that lead to the products, and those were at most 0.5 eV lower.", "As a test of the program alone, VASP made r²SCAN+rVV10 single points on the same structures for 1099 steps of smaller fragments without spin. Its barriers differed from our DFT code's by a mean 0.004 eV (0.6% of their mean size), and by at most 0.03."], "outcome": "The top is a saddle that was converged on DFT's forces, with a negative curvature along its mode. DFT relaxations from its two sides gave the structures before and after it. Those could stop at 0.05 eV/Å, so either may be a shelf and no true minimum.", "top_above_the_reactants_eV": {"rev-vdW-DF2": 0.45, "r²SCAN+rVV10": 0.56, "optB88-vdW": 0.42, "RPBE": 0.51, "range": "0.14 eV, 29% of their mean size (0.14 eV without RPBE)"}, "reaction_energy_eV": {"rev-vdW-DF2": -0.1, "r²SCAN+rVV10": -0.15, "optB88-vdW": -0.09, "RPBE": -0.04, "range": "0.11 eV, of values near zero (0.06 eV without RPBE)", "signs": "agree"}, "rates": {"about": "By transition-state theory, at kT/h over the highest in free energy of the top and the two sides, with no tunnelling, diffusion or count of equivalent paths. Where two fragments meet, a constant is per site, and is to be multiplied by both coverages. The adsorbate's atoms vibrate harmonically on a rigid slab, with imaginary modes and those under 50 cm⁻¹ raised to that, which understates the entropy of what is loosely bound.", "°C": [200, 300, 400], "forward": {"rev-vdW-DF2_zero_point_change_to_the_top_eV": -0.03, "rev-vdW-DF2_prefactor_over_the_top_at_300_°C_per_s": "7.1e+12", "log10_rate_constant_per_s": {"rev-vdW-DF2": [8.3, 9.1, 9.7], "r²SCAN+rVV10": [7.1, 8.2, 8.9], "optB88-vdW": [8.6, 9.4, 9.9], "RPBE": [7.6, 8.6, 9.2], "range": [1.5, 1.2, 1.0], "range_without_RPBE": [1.5, 1.2, 1.0]}}, "backward": {"rev-vdW-DF2_zero_point_change_to_the_top_eV": -0.03, "rev-vdW-DF2_prefactor_over_the_top_at_300_°C_per_s": "1.1e+13", "log10_rate_constant_per_s": {"rev-vdW-DF2": [7.4, 8.4, 9.1], "r²SCAN+rVV10": [5.8, 7.1, 8.0], "optB88-vdW": [7.8, 8.7, 9.4], "RPBE": [7.4, 8.4, 9.1], "range": [2.0, 1.6, 1.4], "range_without_RPBE": [2.0, 1.6, 1.4]}}}, "in_rev-vdW-DF2": {"apart": {"SiOC(CH3)(CHC(CH3)(O))*": "C to 1 Ru (×2); O to 2 Ru; C to 2 Ru; Si to 3 Ru", "acac*": "C to 1 Ru (×2); O to 2 Ru (×2); C to 2 Ru", "Si*": "Si to 3 Ru"}, "along_the_path": {"before": {"eV_against_the_top_on_the_structures_mesh": -0.28, "parting_O14–Si15_Å": 1.85, "bonded": "C to 1 Ru (×3); O to 2 Ru; O to 1 Ru; Si to 3 Ru"}, "top": {"eV_against_the_top_on_the_structures_mesh": 0.0, "parting_O14–Si15_Å": 2.77, "bonded": "C to 1 Ru (×3); O to 2 Ru; O to 1 Ru; Si to 3 Ru"}, "after": {"eV_against_the_top_on_the_structures_mesh": -0.1, "parting_O14–Si15_Å": 3.43, "bonded": "C to 1 Ru (×3); O to 2 Ru; O to 1 Ru; Si to 3 Ru"}}, "at_the_top": {"bonds_to_the_slab_Å": {"C5–Ru(s)": [2.14], "O6–Ru(s)": [2.12, 2.24], "C7–Ru(s)": [2.27], "C9–Ru(s)": [2.47], "O14–Ru(s)": [2.06], "Si15–Ru(s)": [2.31, 2.32, 2.87]}, "own_bonds_Å": {"C1–C5": 1.51, "C5–O6": 1.41, "C5–C7": 1.49, "C7–C9": 1.42, "C9–C10": 1.51, "C9–O14": 1.33}, "bader_charge_e": -0.47, "bader_charges_e": {"C1": 0.02, "C5": 0.37, "O6": -0.96, "C7": -0.13, "C9": 0.58, "C10": 0.02, "O14": -1.07, "Si15": 0.55}, "work_function_eV": {"clean": 5.3, "with_it": 4.62}, "d_band_centre_of_the_bonded_atoms_when_clean_eV": -1.46, "largest_move_of_a_slab_atom_Å": 0.13, "wavenumbers_cm-1": "78i 84 98 123 140 199 206 233 238 240 285 298 320 331 376 428 481 515 561 570 741 816 877 911 975 983 1000 1076 1138 1165 1266 1334 1346 1380 1395 1410 1420 1428 2881 2899 2940 2967 3003 3026 3028", "structure_Å": "C1 0.00 0.00 3.03; H2 0.28 -1.03 2.78; H3 0.91 0.61 3.11; H4 -0.51 -0.01 4.01; C5 -0.93 0.57 1.98; O6 -2.03 -0.27 1.72; C7 -1.38 1.98 2.15; H8 -2.37 2.11 2.62; C9 -0.47 3.06 2.30; C10 -0.83 4.32 3.05; H11 -1.92 4.47 3.10; H12 -0.36 5.21 2.60; H13 -0.43 4.23 4.08; O14 0.84 2.87 2.09; Si15 3.26 4.18 1.84; Ru(s) -0.21 0.57 -0.04; Ru(s) -1.62 -1.71 0.05; Ru(s) -2.97 0.53 0.00; Ru(s) -1.57 2.92 0.09; Ru(s) 1.12 2.93 0.05; Ru(s) 2.46 5.39 0.04; Ru(s) 3.92 2.86 0.05; Ru(s) 5.20 5.27 0.03"}}, "run_times": ["a search for a fragment's poses with the learned potential PET-MAD (79 atoms): 675 s on 16 vCPUs (AMD EPYC).", "a search for a step's saddles with the learned potential PET-MAD (79 atoms): 822 s on 16 vCPUs (AMD EPYC).", "rev-vdW-DF2 search for a saddle and its ends in our DFT code, with the learned potential PET-MAD choosing the steps, 2 runs (79 atoms): 447 to 1,049 s each on 16 vCPUs (AMD EPYC).", "rev-vdW-DF2 relaxation of a slab in our DFT code (64 atoms): 29 s on 16 vCPUs (AMD EPYC).", "rev-vdW-DF2 single point on a slab in our DFT code, with a search for lower electronic states, 3 runs (64 to 79 atoms): 18 to 319 s each on 16 vCPUs (AMD EPYC).", "r²SCAN+rVV10 single point on a slab in our DFT code, with a search for lower electronic states, 2 runs (64 to 79 atoms): 115 to 252 s each on 16 vCPUs (AMD EPYC).", "optB88-vdW single point on a slab in our DFT code, with a search for lower electronic states, 2 runs (64 to 79 atoms): 35 to 63 s each on 16 vCPUs (AMD EPYC).", "RPBE single point on a slab in our DFT code, with a search for lower electronic states, 2 runs (64 to 79 atoms): 31 to 61 s each on 16 vCPUs (AMD EPYC).", "searches for saddles and their ends with a learned potential, and not DFT (79 atoms): 9 s on one shared H100.", "rev-vdW-DF2 force constants of an adsorbate by finite differences in our DFT code, 3 runs (79 atoms): 628 to 748 s each on 16 vCPUs (AMD EPYC)."]}